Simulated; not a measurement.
{"series": "on α-cristobalite SiO₂(101) with 4.9 single silanols per nm²: first Al(iBu)₃ binds at O–H and loses iBu as isobutane; and in this step HY replaces the grafted group's iBu with Y, releasing isobutane", "what_changes": "the molecule HY", "about": "These values are gathered from the members' own records, and the series may have further members that aren't given here. A pair of members is compared in the methods that have both. The methods disagree on it if two put it in opposite orders, each by more than any stated margin, and it's otherwise too close to tell if one is within that margin. Signs are counted likewise. A percentage is null where the mean size is within the margin. Agreement between methods doesn't show that they're right.", "quantities": [{"quantity": "the barrier from the lowest earlier minimum on the surface to the saddle, in eV", "methods_and_checks": ["Plane-wave PAW DFT on slabs in VASP 6.6.1, with no zero-point terms. A learned potential proposed the structures, r²SCAN+rVV10 converged them, and any other method is a single point on those. This sort of step missed our check against measurements. Against 4 measured apparent activation energies, of silanes with silica's OH and of water with Al–CH₃, with zero-point terms added, r²SCAN+rVV10 was off by 0.27 eV on average (31% of their mean size), and too low in 2. On the same structures the error was 0.26 eV (30%) in HSE06-D3(BJ), 0.28 eV (33%) in rev-vdW-DF2, 0.48 eV (56%) in RPBE. Of 5 differences over 0.3 eV between those cases, r²SCAN+rVV10 had the right sign in 3, and was off by 0.45 eV (55%) on average. One reference was measured in supercritical CO₂, and one is our slope through two measured rates. No barrier of a metal precursor, or on a nitride, was checked. As a rough test of energies, one molecule's ligand exchanges in r²SCAN+rVV10 released this share of a whole cycle's measured heat, which includes the film's condensation: 72% for Al₂O₃. These checks, and any counts of repeated searches, are from calculations in our DFT code, another code. On our DFT code's structures for 81 cases, VASP's barriers and energies differed from that code's by a mean 0.016 eV in r²SCAN+rVV10 (1.4% of their mean size), by 0.009 eV or less in HSE06-D3(BJ) and RPBE (under 1%), and by 0.031 eV in rev-vdW-DF2 (3%). In the 38 quickest of 64 cases that were repeated whole, r²SCAN+rVV10's values differed by a median 0.013 eV (1%). But three of those searches ended with another path or site, and had values up to fourfold, or 1.5 eV, apart. RPBE has no dispersion term, so can put a state that dispersion binds, as it does a large adsorbed molecule, far too high. The methods' agreement is therefore also counted without it. A value “on a cluster” is a hybrid's on the slab, corrected to the named method on a cluster that is cut from it, and so isn't independent of that hybrid's."], "members": [{"member": "H₂O", "r²SCAN+rVV10": 0.6, "CCSD(T) on a cluster": 0.88, "HSE06-D3(BJ)": 0.73, "rev-vdW-DF2": 0.56, "RPBE": 0.72, "ωB97M-V on a cluster": 0.85}, {"member": "NH₃", "note": "Its own record lists a doubt.", "r²SCAN+rVV10": 0.88, "HSE06-D3(BJ)": 0.98, "rev-vdW-DF2": 0.85, "RPBE": 0.91, "ωB97M-V on a cluster": 1.08}], "agreement": {"margin": 0.03, "all methods but CCSD(T) on a cluster and RPBE and ωB97M-V on a cluster": {"on_each_member's_sign": {"agree": 2, "disagree": 0}, "on_each_pair's_order": {"agree": 1, "disagree": 0}}, "all methods": {"on_each_member's_sign": {"agree": 2, "disagree": 0}, "on_each_pair's_order": {"agree": 1, "disagree": 0}}, "HSE06-D3(BJ) against r²SCAN+rVV10": {"on_each_member's_sign": {"agree": 2, "disagree": 0}, "on_each_pair's_order": {"agree": 1, "disagree": 0}, "mean_difference": 0.115, "mean_absolute_difference_as_percent_of_the_mean_size": 15.5, "mean_absolute_difference_in_changes_between_members_as_percent_of_their_mean_size": 10.7}, "rev-vdW-DF2 against r²SCAN+rVV10": {"on_each_member's_sign": {"agree": 2, "disagree": 0}, "on_each_pair's_order": {"agree": 1, "disagree": 0}, "mean_difference": -0.035, "mean_absolute_difference_as_percent_of_the_mean_size": 4.7, "mean_absolute_difference_in_changes_between_members_as_percent_of_their_mean_size": 3.6}, "RPBE against r²SCAN+rVV10": {"on_each_member's_sign": {"agree": 2, "disagree": 0}, "on_each_pair's_order": {"agree": 1, "disagree": 0}, "mean_difference": 0.075, "mean_absolute_difference_as_percent_of_the_mean_size": 10.1, "mean_absolute_difference_in_changes_between_members_as_percent_of_their_mean_size": 32.1}, "ωB97M-V on a cluster against r²SCAN+rVV10": {"on_each_member's_sign": {"agree": 2, "disagree": 0}, "on_each_pair's_order": {"agree": 1, "disagree": 0}, "mean_difference": 0.225, "mean_absolute_difference_as_percent_of_the_mean_size": 30.4, "mean_absolute_difference_in_changes_between_members_as_percent_of_their_mean_size": 17.9}}}, {"quantity": "the largest rise on the whole way from the reactants to the products, any desorption included, in eV", "methods_and_checks": ["Plane-wave PAW DFT on slabs in VASP 6.6.1, with no zero-point terms. A learned potential proposed the structures, r²SCAN+rVV10 converged them, and any other method is a single point on those. This sort of step missed our check against measurements. Against 4 measured apparent activation energies, of silanes with silica's OH and of water with Al–CH₃, with zero-point terms added, r²SCAN+rVV10 was off by 0.27 eV on average (31% of their mean size), and too low in 2. On the same structures the error was 0.26 eV (30%) in HSE06-D3(BJ), 0.28 eV (33%) in rev-vdW-DF2, 0.48 eV (56%) in RPBE. Of 5 differences over 0.3 eV between those cases, r²SCAN+rVV10 had the right sign in 3, and was off by 0.45 eV (55%) on average. One reference was measured in supercritical CO₂, and one is our slope through two measured rates. No barrier of a metal precursor, or on a nitride, was checked. As a rough test of energies, one molecule's ligand exchanges in r²SCAN+rVV10 released this share of a whole cycle's measured heat, which includes the film's condensation: 72% for Al₂O₃. These checks, and any counts of repeated searches, are from calculations in our DFT code, another code. On our DFT code's structures for 81 cases, VASP's barriers and energies differed from that code's by a mean 0.016 eV in r²SCAN+rVV10 (1.4% of their mean size), by 0.009 eV or less in HSE06-D3(BJ) and RPBE (under 1%), and by 0.031 eV in rev-vdW-DF2 (3%). In the 38 quickest of 64 cases that were repeated whole, r²SCAN+rVV10's values differed by a median 0.013 eV (1%). But three of those searches ended with another path or site, and had values up to fourfold, or 1.5 eV, apart. RPBE has no dispersion term, so can put a state that dispersion binds, as it does a large adsorbed molecule, far too high. The methods' agreement is therefore also counted without it. A value “on a cluster” is a hybrid's on the slab, corrected to the named method on a cluster that is cut from it, and so isn't independent of that hybrid's."], "members": [{"member": "H₂O", "r²SCAN+rVV10": 0.6, "CCSD(T) on a cluster": 0.88, "HSE06-D3(BJ)": 0.73, "rev-vdW-DF2": 0.56, "RPBE": 0.72, "ωB97M-V on a cluster": 0.85}, {"member": "NH₃", "note": "Its own record lists a doubt.", "r²SCAN+rVV10": 0.88, "HSE06-D3(BJ)": 0.98, "rev-vdW-DF2": 0.85, "RPBE": 0.91, "ωB97M-V on a cluster": 1.08}], "agreement": {"margin": 0.03, "all methods but CCSD(T) on a cluster and RPBE and ωB97M-V on a cluster": {"on_each_member's_sign": {"agree": 2, "disagree": 0}, "on_each_pair's_order": {"agree": 1, "disagree": 0}}, "all methods": {"on_each_member's_sign": {"agree": 2, "disagree": 0}, "on_each_pair's_order": {"agree": 1, "disagree": 0}}, "HSE06-D3(BJ) against r²SCAN+rVV10": {"on_each_member's_sign": {"agree": 2, "disagree": 0}, "on_each_pair's_order": {"agree": 1, "disagree": 0}, "mean_difference": 0.115, "mean_absolute_difference_as_percent_of_the_mean_size": 15.5, "mean_absolute_difference_in_changes_between_members_as_percent_of_their_mean_size": 10.7}, "rev-vdW-DF2 against r²SCAN+rVV10": {"on_each_member's_sign": {"agree": 2, "disagree": 0}, "on_each_pair's_order": {"agree": 1, "disagree": 0}, "mean_difference": -0.035, "mean_absolute_difference_as_percent_of_the_mean_size": 4.7, "mean_absolute_difference_in_changes_between_members_as_percent_of_their_mean_size": 3.6}, "RPBE against r²SCAN+rVV10": {"on_each_member's_sign": {"agree": 2, "disagree": 0}, "on_each_pair's_order": {"agree": 1, "disagree": 0}, "mean_difference": 0.075, "mean_absolute_difference_as_percent_of_the_mean_size": 10.1, "mean_absolute_difference_in_changes_between_members_as_percent_of_their_mean_size": 32.1}, "ωB97M-V on a cluster against r²SCAN+rVV10": {"on_each_member's_sign": {"agree": 2, "disagree": 0}, "on_each_pair's_order": {"agree": 1, "disagree": 0}, "mean_difference": 0.225, "mean_absolute_difference_as_percent_of_the_mean_size": 30.4, "mean_absolute_difference_in_changes_between_members_as_percent_of_their_mean_size": 17.9}}}, {"quantity": "the saddle's energy from the gas, in eV", "methods_and_checks": ["Plane-wave PAW DFT on slabs in VASP 6.6.1, with no zero-point terms. A learned potential proposed the structures, r²SCAN+rVV10 converged them, and any other method is a single point on those. This sort of step missed our check against measurements. Against 4 measured apparent activation energies, of silanes with silica's OH and of water with Al–CH₃, with zero-point terms added, r²SCAN+rVV10 was off by 0.27 eV on average (31% of their mean size), and too low in 2. On the same structures the error was 0.26 eV (30%) in HSE06-D3(BJ), 0.28 eV (33%) in rev-vdW-DF2, 0.48 eV (56%) in RPBE. Of 5 differences over 0.3 eV between those cases, r²SCAN+rVV10 had the right sign in 3, and was off by 0.45 eV (55%) on average. One reference was measured in supercritical CO₂, and one is our slope through two measured rates. No barrier of a metal precursor, or on a nitride, was checked. As a rough test of energies, one molecule's ligand exchanges in r²SCAN+rVV10 released this share of a whole cycle's measured heat, which includes the film's condensation: 72% for Al₂O₃. These checks, and any counts of repeated searches, are from calculations in our DFT code, another code. On our DFT code's structures for 81 cases, VASP's barriers and energies differed from that code's by a mean 0.016 eV in r²SCAN+rVV10 (1.4% of their mean size), by 0.009 eV or less in HSE06-D3(BJ) and RPBE (under 1%), and by 0.031 eV in rev-vdW-DF2 (3%). In the 38 quickest of 64 cases that were repeated whole, r²SCAN+rVV10's values differed by a median 0.013 eV (1%). But three of those searches ended with another path or site, and had values up to fourfold, or 1.5 eV, apart. RPBE has no dispersion term, so can put a state that dispersion binds, as it does a large adsorbed molecule, far too high. The methods' agreement is therefore also counted without it. A value “on a cluster” is a hybrid's on the slab, corrected to the named method on a cluster that is cut from it, and so isn't independent of that hybrid's."], "members": [{"member": "H₂O", "r²SCAN+rVV10": -0.37, "CCSD(T) on a cluster": 0.0, "HSE06-D3(BJ)": -0.2, "rev-vdW-DF2": -0.28, "RPBE": 0.17, "ωB97M-V on a cluster": -0.04}, {"member": "NH₃", "note": "Its own record lists a doubt.", "r²SCAN+rVV10": -0.29, "HSE06-D3(BJ)": -0.21, "rev-vdW-DF2": -0.23, "RPBE": 0.2, "ωB97M-V on a cluster": -0.06}], "agreement": {"margin": 0.03, "all methods but CCSD(T) on a cluster and RPBE and ωB97M-V on a cluster": {"on_each_member's_sign": {"agree": 2, "disagree": 0}, "on_each_pair's_order": {"agree": 0, "disagree": 0, "too_close_to_tell": 1}}, "all methods": {"on_each_member's_sign": {"agree": 0, "disagree": 2}, "on_each_pair's_order": {"agree": 0, "disagree": 0, "too_close_to_tell": 1}}, "HSE06-D3(BJ) against r²SCAN+rVV10": {"on_each_member's_sign": {"agree": 2, "disagree": 0}, "on_each_pair's_order": {"agree": 0, "disagree": 0, "too_close_to_tell": 1}, "mean_difference": 0.125, "mean_absolute_difference_as_percent_of_the_mean_size": 37.9, "mean_absolute_difference_in_changes_between_members_as_percent_of_their_mean_size": 112.5}, "rev-vdW-DF2 against r²SCAN+rVV10": {"on_each_member's_sign": {"agree": 2, "disagree": 0}, "on_each_pair's_order": {"agree": 1, "disagree": 0}, "mean_difference": 0.075, "mean_absolute_difference_as_percent_of_the_mean_size": 22.7, "mean_absolute_difference_in_changes_between_members_as_percent_of_their_mean_size": 37.5}, "RPBE against r²SCAN+rVV10": {"on_each_member's_sign": {"agree": 0, "disagree": 2}, "on_each_pair's_order": {"agree": 0, "disagree": 0, "too_close_to_tell": 1}, "mean_difference": 0.515, "mean_absolute_difference_as_percent_of_the_mean_size": 156.1, "mean_absolute_difference_in_changes_between_members_as_percent_of_their_mean_size": 62.5}, "ωB97M-V on a cluster against r²SCAN+rVV10": {"on_each_member's_sign": {"agree": 2, "disagree": 0}, "on_each_pair's_order": {"agree": 0, "disagree": 0, "too_close_to_tell": 1}, "mean_difference": 0.28, "mean_absolute_difference_as_percent_of_the_mean_size": 84.8, "mean_absolute_difference_in_changes_between_members_as_percent_of_their_mean_size": 125.0}}}, {"quantity": "the adsorption energy, in eV", "methods_and_checks": ["Plane-wave PAW DFT on slabs in VASP 6.6.1, with no zero-point terms. A learned potential proposed the structures, r²SCAN+rVV10 converged them, and any other method is a single point on those. This sort of step missed our check against measurements. Against 4 measured apparent activation energies, of silanes with silica's OH and of water with Al–CH₃, with zero-point terms added, r²SCAN+rVV10 was off by 0.27 eV on average (31% of their mean size), and too low in 2. On the same structures the error was 0.26 eV (30%) in HSE06-D3(BJ), 0.28 eV (33%) in rev-vdW-DF2, 0.48 eV (56%) in RPBE. Of 5 differences over 0.3 eV between those cases, r²SCAN+rVV10 had the right sign in 3, and was off by 0.45 eV (55%) on average. One reference was measured in supercritical CO₂, and one is our slope through two measured rates. No barrier of a metal precursor, or on a nitride, was checked. As a rough test of energies, one molecule's ligand exchanges in r²SCAN+rVV10 released this share of a whole cycle's measured heat, which includes the film's condensation: 72% for Al₂O₃. These checks, and any counts of repeated searches, are from calculations in our DFT code, another code. On our DFT code's structures for 81 cases, VASP's barriers and energies differed from that code's by a mean 0.016 eV in r²SCAN+rVV10 (1.4% of their mean size), by 0.009 eV or less in HSE06-D3(BJ) and RPBE (under 1%), and by 0.031 eV in rev-vdW-DF2 (3%). In the 38 quickest of 64 cases that were repeated whole, r²SCAN+rVV10's values differed by a median 0.013 eV (1%). But three of those searches ended with another path or site, and had values up to fourfold, or 1.5 eV, apart. RPBE has no dispersion term, so can put a state that dispersion binds, as it does a large adsorbed molecule, far too high. The methods' agreement is therefore also counted without it. A value “on a cluster” is a hybrid's on the slab, corrected to the named method on a cluster that is cut from it, and so isn't independent of that hybrid's."], "members": [{"member": "H₂O", "note": "In its adsorbed state a bond of the surface's own has already changed.", "r²SCAN+rVV10": -0.97, "CCSD(T) on a cluster": -0.88, "HSE06-D3(BJ)": -0.93, "rev-vdW-DF2": -0.84, "RPBE": -0.55, "ωB97M-V on a cluster": -0.88}, {"member": "NH₃", "note": "Its own record lists a doubt. In its adsorbed state a bond of the surface's own has already changed.", "r²SCAN+rVV10": -1.17, "HSE06-D3(BJ)": -1.19, "rev-vdW-DF2": -1.08, "RPBE": -0.72, "ωB97M-V on a cluster": -1.14}], "agreement": {"margin": 0.03, "all methods but CCSD(T) on a cluster and RPBE and ωB97M-V on a cluster": {"on_each_member's_sign": {"agree": 2, "disagree": 0}, "on_each_pair's_order": {"agree": 1, "disagree": 0}}, "all methods": {"on_each_member's_sign": {"agree": 2, "disagree": 0}, "on_each_pair's_order": {"agree": 1, "disagree": 0}}, "HSE06-D3(BJ) against r²SCAN+rVV10": {"on_each_member's_sign": {"agree": 2, "disagree": 0}, "on_each_pair's_order": {"agree": 1, "disagree": 0}, "mean_difference": 0.01, "mean_absolute_difference_as_percent_of_the_mean_size": 2.8, "mean_absolute_difference_in_changes_between_members_as_percent_of_their_mean_size": 30.0}, "rev-vdW-DF2 against r²SCAN+rVV10": {"on_each_member's_sign": {"agree": 2, "disagree": 0}, "on_each_pair's_order": {"agree": 1, "disagree": 0}, "mean_difference": 0.11, "mean_absolute_difference_as_percent_of_the_mean_size": 10.3, "mean_absolute_difference_in_changes_between_members_as_percent_of_their_mean_size": 20.0}, "RPBE against r²SCAN+rVV10": {"on_each_member's_sign": {"agree": 2, "disagree": 0}, "on_each_pair's_order": {"agree": 1, "disagree": 0}, "mean_difference": 0.435, "mean_absolute_difference_as_percent_of_the_mean_size": 40.7, "mean_absolute_difference_in_changes_between_members_as_percent_of_their_mean_size": 15.0}, "ωB97M-V on a cluster against r²SCAN+rVV10": {"on_each_member's_sign": {"agree": 2, "disagree": 0}, "on_each_pair's_order": {"agree": 1, "disagree": 0}, "mean_difference": 0.06, "mean_absolute_difference_as_percent_of_the_mean_size": 5.6, "mean_absolute_difference_in_changes_between_members_as_percent_of_their_mean_size": 30.0}}}, {"quantity": "the reaction energy, in eV", "methods_and_checks": ["Plane-wave PAW DFT on slabs in VASP 6.6.1, with no zero-point terms. A learned potential proposed the structures, r²SCAN+rVV10 converged them, and any other method is a single point on those. This sort of step missed our check against measurements. Against 4 measured apparent activation energies, of silanes with silica's OH and of water with Al–CH₃, with zero-point terms added, r²SCAN+rVV10 was off by 0.27 eV on average (31% of their mean size), and too low in 2. On the same structures the error was 0.26 eV (30%) in HSE06-D3(BJ), 0.28 eV (33%) in rev-vdW-DF2, 0.48 eV (56%) in RPBE. Of 5 differences over 0.3 eV between those cases, r²SCAN+rVV10 had the right sign in 3, and was off by 0.45 eV (55%) on average. One reference was measured in supercritical CO₂, and one is our slope through two measured rates. No barrier of a metal precursor, or on a nitride, was checked. As a rough test of energies, one molecule's ligand exchanges in r²SCAN+rVV10 released this share of a whole cycle's measured heat, which includes the film's condensation: 72% for Al₂O₃. These checks, and any counts of repeated searches, are from calculations in our DFT code, another code. On our DFT code's structures for 81 cases, VASP's barriers and energies differed from that code's by a mean 0.016 eV in r²SCAN+rVV10 (1.4% of their mean size), by 0.009 eV or less in HSE06-D3(BJ) and RPBE (under 1%), and by 0.031 eV in rev-vdW-DF2 (3%). In the 38 quickest of 64 cases that were repeated whole, r²SCAN+rVV10's values differed by a median 0.013 eV (1%). But three of those searches ended with another path or site, and had values up to fourfold, or 1.5 eV, apart. RPBE has no dispersion term, so can put a state that dispersion binds, as it does a large adsorbed molecule, far too high. The methods' agreement is therefore also counted without it. A value “on a cluster” is a hybrid's on the slab, corrected to the named method on a cluster that is cut from it, and so isn't independent of that hybrid's."], "members": [{"member": "H₂O", "r²SCAN+rVV10": -1.89, "HSE06-D3(BJ)": -1.75, "rev-vdW-DF2": -1.8, "RPBE": -2.03}, {"member": "NH₃", "note": "Its own record lists a doubt.", "r²SCAN+rVV10": -1.24, "HSE06-D3(BJ)": -1.15, "rev-vdW-DF2": -1.2, "RPBE": -1.4}], "agreement": {"margin": 0.03, "all methods but RPBE": {"on_each_member's_sign": {"agree": 2, "disagree": 0}, "on_each_pair's_order": {"agree": 1, "disagree": 0}}, "all methods": {"on_each_member's_sign": {"agree": 2, "disagree": 0}, "on_each_pair's_order": {"agree": 1, "disagree": 0}}, "HSE06-D3(BJ) against r²SCAN+rVV10": {"on_each_member's_sign": {"agree": 2, "disagree": 0}, "on_each_pair's_order": {"agree": 1, "disagree": 0}, "mean_difference": 0.115, "mean_absolute_difference_as_percent_of_the_mean_size": 7.3, "mean_absolute_difference_in_changes_between_members_as_percent_of_their_mean_size": 7.7}, "rev-vdW-DF2 against r²SCAN+rVV10": {"on_each_member's_sign": {"agree": 2, "disagree": 0}, "on_each_pair's_order": {"agree": 1, "disagree": 0}, "mean_difference": 0.065, "mean_absolute_difference_as_percent_of_the_mean_size": 4.2, "mean_absolute_difference_in_changes_between_members_as_percent_of_their_mean_size": 7.7}, "RPBE against r²SCAN+rVV10": {"on_each_member's_sign": {"agree": 2, "disagree": 0}, "on_each_pair's_order": {"agree": 1, "disagree": 0}, "mean_difference": -0.15, "mean_absolute_difference_as_percent_of_the_mean_size": 9.6, "mean_absolute_difference_in_changes_between_members_as_percent_of_their_mean_size": 3.1}}}]}